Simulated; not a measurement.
{"formula": "Ca2Zn2P3", "space_group": "C2/m", "property": "phonon spectrum", "method": {"name": "harmonic phonons by finite displacements in r²SCAN", "program": "The DFT code for the forces and phonopy 4.13 for the interpolation, with our own scripts for the force constants and sums", "known_error": "In our tests of r²SCAN on insulators without moments, the highest optical frequency at Γ, without any longitudinal shift, was typically 1.3% from the measured one (91 crystals) and the entropy at 298 K 1.2% (62), with nine in ten within about 6 and 4%, but one soft polar mode was 30% too low."}, "notes": ["The force constants are from frozen waves at 6 distinct wavevectors, on a superlattice that is at least 8 Å across.", "The LO–TO splitting is from Born charges and ε∞ found by perturbation theory with r²SCAN.", "On a superlattice under 10 Å across the displacements may be off by 5% or more, since it has few of the long waves on which they rest.", "The sums over the modes are given whether or not the crystal survives to each temperature, and leave out anharmonicity and thermal expansion.", "An instability between the calculated wavevectors could be missed, as could a weak one to a uniform strain.", "The Debye temperature is that of a Debye spectrum with the same mean frequency, and can lie far from the usual one, which rests on the sound waves.", "The dispersion's lines are in the reciprocal axes of the conventional cell, and run from Γ up to the wave that doubles the primitive cell. A point with * is interpolated, which is least sure for the lowest branches, and can make a real mode imaginary. At ζ = 0 the longitudinal modes have their shift for that direction. On a superlattice under 10 Å across, a low mode with * can be off by half or more, as one was in our test of HfVGe.", "Wavevectors q are in the reciprocal axes of the conventional cell."], "values": {"has_imaginary_modes": false, "highest_frequency_cm-1": 423, "optical_frequencies_at_gamma_cm-1": [79, 83, 94, 96, 108, 109, 114, 124, 127, 129, 131, 137, 150, 151, 154, 162, 178, 183, 184, 202, 204, 207, 215, 221, 231, 237, 237, 261, 266, 270, 273, 283, 285, 288, 302, 310, 326, 327, 423], "frequencies_at_zone_boundary_cm-1": {"q = (0, 0, 1/2)": [51, 56, 65, 69, 89, 96, 99, 102, 113, 113, 113, 114, 121, 123, 138, 141, 148, 157, 162, 176, 180, 181, 199, 202, 210, 229, 238, 239, 247, 254, 259, 266, 267, 282, 285, 285, 290, 305, 312, 325, 338, 422], "q = (1, 0, 1/2)": [56, 67, 70, 80, 83, 93, 94, 110, 112, 114, 118, 121, 125, 132, 145, 150, 151, 153, 161, 168, 183, 184, 192, 196, 203, 212, 234, 241, 246, 259, 262, 262, 273, 284, 288, 289, 292, 313, 314, 327, 334, 423], "q = (1, 0, 0)": [69, 70, 73, 83, 84, 84, 97, 104, 106, 113, 119, 121, 126, 127, 137, 159, 159, 160, 163, 172, 180, 184, 193, 196, 202, 224, 229, 234, 245, 254, 267, 267, 270, 277, 285, 289, 289, 306, 317, 326, 338, 422], "q = (1/2, 1/2, 1/2)": [77, 95, 98, 99, 105, 110, 110, 125, 128, 134, 136, 142, 146, 148, 157, 160, 162, 169, 176, 182, 191, 197, 204, 221, 222, 224, 240, 242, 244, 245, 260, 263, 263, 288, 292, 302, 310, 314, 318, 322, 325, 413], "q = (1/2, 1/2, 0)": [78, 91, 99, 102, 104, 111, 117, 119, 121, 131, 134, 141, 146, 152, 158, 166, 166, 170, 171, 179, 194, 200, 207, 212, 221, 226, 240, 243, 244, 245, 258, 263, 266, 288, 290, 304, 309, 313, 318, 322, 326, 413]}, "dispersion_cm-1": {"(ζ, 0, 0)": {"ζ = 0": [0, 0, 0, 79, 83, 94, 96, 108, 109, 114, 124, 127, 129, 132, 139, 150, 151, 154, 162, 178, 184, 191, 202, 204, 212, 216, 221, 233, 237, 261, 266, 266, 273, 283, 285, 286, 288, 310, 321, 327, 327, 423], "ζ = 1/2*": [40, 44, 67, 81, 82, 92, 101, 105, 106, 110, 115, 125, 125, 127, 141, 154, 156, 157, 159, 174, 182, 191, 195, 202, 206, 222, 226, 235, 244, 258, 263, 268, 271, 281, 285, 286, 289, 307, 320, 326, 334, 422], "ζ = 1": [69, 70, 73, 83, 84, 84, 97, 104, 106, 113, 119, 121, 126, 127, 137, 159, 159, 160, 163, 172, 180, 184, 193, 196, 202, 224, 229, 234, 245, 254, 267, 267, 270, 277, 285, 289, 289, 306, 317, 326, 338, 422]}, "(0, ζ, 0)": {"ζ = 0": [0, 0, 0, 79, 83, 94, 96, 108, 109, 114, 124, 127, 129, 131, 137, 150, 151, 154, 162, 178, 183, 184, 204, 207, 210, 215, 221, 231, 237, 237, 266, 270, 273, 283, 285, 285, 302, 310, 326, 327, 327, 423], "ζ = 1/2*": [77, 91, 99, 99, 110, 111, 114, 122, 123, 128, 134, 141, 146, 152, 156, 161, 164, 170, 178, 182, 189, 204, 212, 212, 215, 227, 240, 241, 244, 245, 260, 262, 266, 289, 291, 303, 310, 313, 318, 321, 327, 413], "ζ = 1": [69, 70, 73, 83, 84, 84, 97, 104, 106, 113, 119, 121, 126, 127, 137, 159, 159, 160, 163, 172, 180, 184, 193, 196, 202, 224, 229, 234, 245, 254, 267, 267, 270, 277, 285, 289, 289, 306, 317, 326, 338, 422]}, "(0, 0, ζ)": {"ζ = 0": [0, 0, 0, 79, 83, 94, 96, 108, 109, 114, 124, 127, 129, 131, 138, 150, 151, 154, 162, 178, 184, 187, 202, 204, 210, 215, 221, 236, 237, 261, 262, 266, 273, 283, 285, 285, 288, 306, 310, 327, 338, 423], "ζ = 1/4*": [31, 34, 54, 74, 80, 95, 99, 105, 110, 111, 121, 122, 126, 127, 137, 150, 152, 159, 159, 172, 183, 186, 197, 202, 210, 223, 231, 238, 242, 258, 263, 263, 271, 282, 285, 286, 289, 305, 312, 326, 338, 423], "ζ = 1/2": [51, 56, 65, 69, 89, 96, 99, 102, 113, 113, 113, 114, 121, 123, 138, 141, 148, 157, 162, 176, 180, 181, 199, 202, 210, 229, 238, 239, 247, 254, 259, 266, 267, 282, 285, 285, 290, 305, 312, 325, 338, 422]}}, "density_of_states": {"bin_width_cm-1": 25, "percent_of_modes": [0, 1, 3, 8, 13, 10, 11, 8, 8, 10, 8, 7, 9, 3, 0, 0, 2]}, "mean_frequency_cm-1": 199, "mean_frequency_by_element_cm-1": {"Ca": 176, "Zn": 138, "P": 254}, "debye_temperature_of_the_mean_frequency_K": 381, "widest_gap_cm-1": 69, "branch_groups": [{"branches": 41, "range_cm-1": [0, 344], "kinetic_energy_percent": {"P": 41, "Zn": 29, "Ca": 29}}, {"branches": 1, "range_cm-1": [413, 423], "kinetic_energy_percent": {"P": 99}}], "zero_point_energy_meV_per_atom": 36.9, "vibrational_free_energy_meV_per_atom": {"50 K": 37, "100 K": 34, "200 K": 18, "298 K": -7, "600 K": -129, "1000 K": -348}, "vibrational_entropy_J_per_K_mol_atoms": {"50 K": 2.2, "100 K": 8.6, "200 K": 20.8, "298 K": 29.5, "600 K": 46.2, "1000 K": 58.7}, "isochoric_heat_capacity_J_per_K_mol_atoms": {"50 K": 5.3, "100 K": 13.7, "200 K": 20.8, "298 K": 22.9, "600 K": 24.4, "1000 K": 24.7}, "isochoric_specific_heat_at_298_K_J_per_g_K": 0.527, "mean_on_site_force_constant_N_per_m": {"Ca": 80, "Zn": 88, "P": 129}, "rms_displacement_along_one_axis_at_298_K_Å": {"Ca": 0.093, "Zn": 0.098, "P": 0.085}, "rms_displacement_along_one_axis_at_0_K_Å": {"Ca": 0.051, "Zn": 0.047, "P": 0.05}, "rms_displacement_by_axis_at_298_K_Å": {"Ca": {"a": 0.096, "b": 0.093, "c": 0.086}, "Zn": {"a": 0.102, "b": 0.093, "c": 0.095}, "P": {"a": 0.085, "b": 0.087, "c": 0.081}}}, "structure": {"cell": {"a": 15.193, "b": 4.037, "c": 11.211, "beta": 126.17}, "sites": [["Ca", "4i", 0.1105, 0, 0.4558], ["Ca", "4i", 0.2314, 0, 0.8328], ["Zn", "4i", 0.0904, 0, 0.1544], ["Zn", "4i", 0.4582, 0, 0.1863], ["P", "4i", 0.1159, 0, 0.9626], ["P", "4i", 0.3464, 0, 0.6977], ["P", "4i", 0.4259, 0, 0.3814]], "relaxed_in": "r²SCAN", "starting_structure": "a calculated one, made by putting other elements into a structure from the Materials Project or the Crystallography Open Database and relaxing it with the learned potential PET-OMat"}, "ground_state": {"method": "r²SCAN", "program": "dft", "energy_above_hull_meV_per_atom": 14, "magnetic_order": "none"}, "notes_on_the_results": {"notes": ["The optical frequencies at Γ are without the shift of the longitudinal modes, which takes none above the highest.", "The zone's boundary is listed only where a wave doubles the cell. The softest mode there has 67% of its kinetic energy on Zn, 19% on P and 13% on Ca, and moves the atoms mostly along a. Zn moves furthest.", "The remaining notes are on the crystal's structure and ground state.", "At its size, the gap in r²SCAN is typically 20 to 40% too narrow, by our tests, and can be under half the real one."]}, "run_times": {"this_property": ["r²SCAN single point, 118 runs: from 11 s (14 atoms, 240 k-points) to 77 s (28 atoms, 120 k-points) on 16 vCPUs (AMD EPYC), summing to 84 min.", "r²SCAN DFPT permittivity and Born charges with their ground state (14 atoms, 144 k-points, further k-points of its own for the field's response): 97 s on 16 vCPUs (AMD EPYC).", "phonopy, phonon spectrum and thermal properties from given force constants (14 atoms): 10 s on 4 vCPUs (Intel Xeon).", "phonopy, phonon density of states from given force constants (14 atoms): 4 s on 4 vCPUs (Intel Xeon).", "phonopy, phonon dispersion from given force constants (14 atoms): 1 s on 4 vCPUs (Intel Xeon).", "Together these used 23 vCPU-hours."]}}